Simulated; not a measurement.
{"property": "capture of carriers at a defect's level", "host": "α-Al₂O₃", "formula": "Al2O3", "space_group": "R-3c", "defect": "an interstitial W", "symbol": "W_i", "level": "(+4/+3)", "method": "Every value is calculated by DFT, and not measured, in our plane-wave PAW DFT code. Each is under its method's name: the screened hybrid HSE06; DD-r²SCAN, which is r²SCAN with a share of 1/ε∞ = 0.322 of unscreened exact exchange; the middle-range hybrid HISS; or plain r²SCAN, whose gap is too narrow. The cell has 190 sites, on r²SCAN's lattice, with one mean-value k-point and smooth cutoffs centred on 510 eV (HSE06 and HISS) and 540 eV (DD-r²SCAN and r²SCAN). Each charge's start came from a search of many sites, shapes and spins in r²SCAN and HSE06. HSE06 relaxed those starts. To find two states that a downhill path joins, one charge's structure is then given the other charge and relaxed. Each method relaxed both states at those spins, and followed each along the line through the minima, with closed shells kept unpolarised. Lower electronic states were searched for at both minima's structures, and not at the other points. The points take a looser SCF tolerance than the default, which moved a test's energy by under 0.2 meV. Where the carrier leaves its orbital on the defect, the difference of the two curves is extended as a straight line. Levels have Kumagai and Oba's correction (Phys. Rev. B 89, 195205), and count from that method's own band edges. The ions beyond the cell are added, as a second vibration that a point charge displaces, to the relaxation energies, Huang–Rhys factors, light, barriers and cross-sections. Cross-sections follow Alkauskas, Yan and Van de Walle (Phys. Rev. B 90, 075202), on each method's anharmonic curves. All take HSE06's electron–phonon coupling with the bands within 26 meV of the edge, uncorrected for the cell's charge, and a point charge's Sommerfeld factor at HSE06's harmonic mean mass. That analysis is by our own code. There is no spin–orbit coupling, dispersion term, vibrational entropy or narrowing of the gap by vibrations.", "lab_check": {"result": "This kind missed most of the marks that were set before it was compared with measurements. Only its levels passed. The figures are HSE06's, mostly for Si, Ge and GaN, and no gate oxide or silicon nitride was checked.", "levels": "Passed in HSE06 and DD-r²SCAN, and missed in the other two. 55 of 57 were found, and missed by 0.13 eV on average (10% of the gap), and by up to 0.67. DD-r²SCAN's missed by 0.13, HISS's by 0.18 and r²SCAN's by 0.28. Differences within a host missed by 0.14 eV, which is 90% of their mean size, though those over 0.2 eV had the right sign in 93% of pairs. The only three in oxides (Ga₂O₃ and ZnO) were all about 0.4 eV too shallow (34 to 71% of their depth). HSE06's gaps of GaN and AlN are 8% too narrow, and the other hybrids' 5 to 16% too wide. Oxides' gaps may be further off.", "relaxation_energies": "Missed. 20 were too large by 0.17 eV on average (53% of the measured mean), as an offset and not a factor, and the other hybrids' were larger still. In GaN about 0.07 eV of that comes from how the measured ones are defined. Changes within a host were good to 28%, and those over 0.1 eV had the right sign in 96% of pairs. Ten phonon energies were 37% too low, largely as they leave out the ions beyond the cell.", "light": "Missed. All 16 energies were too low, by 0.45 eV on average (17%; DD-r²SCAN's missed by 12% and HISS's by 11%) and by up to 1.3 in ZnO, though changes over 0.2 eV within a host all had the right sign. Ten widths in GaN were within 11% on average, but their order was unreliable.", "cross_sections": "Missed badly. 30 of 44 got a value. The 16 that release under three times their relaxation energy were off by a median factor of 10, and by up to 10⁵. The other 14 were off by a median factor of about 6,000, and by up to 10¹⁰ or more, nearly all too low, as were all 7 at attractive centres.", "barriers": "Missed. The cross-sections' own had a value for only 11, which missed by 0.02 eV on average, or as much as their size. Of the 16 classical barriers on the curves, 8 were under 0.1 eV, and the rest were 0.12 to 2.3 eV. So a high barrier or a small cross-section here doesn't show that the real capture is slow."}, "known_error": "A random sample, of 69 levels of 25 defects, was repeated in HSE06 in a cell about twice as large, at one k-point. In gaps over 2 eV the levels moved by 0.3% of the gap on average, the relaxation energies by 1.5% of their mean and the barriers by 5% of theirs. In narrower gaps those were 1.3%, 7% and 27%, the last mostly in a few cases. Cross-sections typically moved under twofold, but at worst by over 10⁵ (in Ge). By the later, fuller set of those repeats, about one in nine distances between the minima, and one in seven Huang–Rhys factors, moved by 10% or more. Searching 26 crossings in all coordinates changed their barriers by about 20% of their mean, and lowered 5 by over 0.1 eV. In a small cell, VASP's HSE06 repeated 172 sums of the two relaxation energies to 0.3% of their mean in the wider gaps, and to 0.5% in the narrower. In one more it ended in another electronic state, and was 55% higher. A barrier that rests on an extended curve is rough. Searching 47 defects again, with three times the random moves, found a state that was over 0.1 eV lower at 5 of their 154 stable charges (3%), all in oxides.", "definitions": "Q is the mass-weighted distance along the straight line from the higher charge's minimum (x = 0) to the lower's (x = 1). A charge's relaxation energy is its energy at the other's structure above its own minimum. Its phonon energy is from the cell's curvature along Q about that minimum, and its Huang–Rhys factor counts the phonons in its relaxation. A barrier on the curves is the least classical energy at which the two states meet, with the carrier at its band's edge. Tunnelling or a crossing off the line can make a real activation energy far lower, and a repulsive centre's field adds to it. Marcus's is (released − λ)²/4λ, for the mean relaxation energy λ, where the two are within twofold. A capture is inverted if it releases more than the final charge's relaxation energy. Light's energies are vertical ones, between the level and that band's edge. They're given where they lie in the gap and both charges keep the carrier on the defect, and don't show that it glows. A width is at half height, for a Gaussian. It takes one vibration along the line for all those in the cell, and so is narrower than they would give wherever soft and stiff ones both take part. A cross-section is for direct capture by many phonons alone, into one final structure, and is the coefficient over √(3kT/m), with the density-of-states mass. It leaves out capture through excited or hydrogen-like states, other vibrations, Auger capture and light, so a real one can be far larger. The carrier is taken to be in its band, though many oxides trap holes by themselves. A host's atom between the sites, with an empty site beside it, has sometimes just swung aside by about 1 Å, with its bonds whole. A small v is a vacancy.", "notes_with_values_in_HSE06_unless_they_name_another_method": ["Some of these results are doubtful; see the notes after them."], "band_gap_eV": {"HSE06": 8.11, "DD-r²SCAN": 10.15, "HISS": 9.45, "r²SCAN": 7.15}, "level_above_valence_band_eV": {"HSE06": 3.13, "DD-r²SCAN": 3.98, "HISS": 3.61, "r²SCAN": 2.45}, "distance_between_the_minima_u½Å": {"HSE06": 1.83, "DD-r²SCAN": 2.7, "HISS": 2.35, "r²SCAN": 1.7}, "longest_move_of_an_atom_Å": {"HSE06": 0.15, "DD-r²SCAN": 0.19, "HISS": 0.17, "r²SCAN": 0.14}, "part_of_each_relaxation_energy_from_ions_beyond_the_cell_eV": 0.39, "states": [{"charge": 4, "net_spin_μB": 0, "structure_in_HSE06": "One Al lies between the sites, with 6 O at 1.88 Å and 1 Al at 2.36 Å. One W lies 0.70 Å from a 6-fold site of Al, with 6 O at 1.84 to 2.20 Å. Those two atoms are 2.49 Å apart. Of the host's other atoms, these have drawn apart: O–Al from 1.97 to 2.60 Å, Al–O from 1.97 to 2.60 Å and Al–O from 1.97 to 2.60 Å.", "relaxation_energy_eV": {"HSE06": 1.17, "DD-r²SCAN": 1.33, "HISS": 1.27, "r²SCAN": 1.12}, "phonon_energy_meV": {"HSE06": 44, "DD-r²SCAN": 33, "HISS": 36, "r²SCAN": 46}, "Huang_Rhys_factor": {"HSE06": 21.0, "DD-r²SCAN": 32.0, "HISS": 28.0, "r²SCAN": 19.0}}, {"charge": 3, "net_spin_μB": 1, "structure_in_HSE06": "One Al lies between the sites, with 6 O at 1.88 to 1.90 Å, 1 Al at 2.35 Å and 1 W at 2.41 Å. One W lies 0.61 Å from a 6-fold site of Al, with 6 O at 1.91 to 2.21 Å and 2 Al at 2.41 to 2.46 Å. Those two atoms are 2.41 Å apart.", "relaxation_energy_eV": {"HSE06": 1.17, "DD-r²SCAN": 1.26, "HISS": 1.24, "r²SCAN": 1.13}, "phonon_energy_meV": {"HSE06": 44, "DD-r²SCAN": 33, "HISS": 37, "r²SCAN": 47}, "Huang_Rhys_factor": {"HSE06": 21.0, "DD-r²SCAN": 30.0, "HISS": 27.0, "r²SCAN": 19.0}}], "electron_capture": {"reaction": "W_i(+4) + e⁻ → W_i(+3)", "centre": "attractive", "energy_released_eV": {"HSE06": 4.99, "DD-r²SCAN": 6.17, "HISS": 5.84, "r²SCAN": 4.7}, "barrier_rests_on_an_extended_curve_in": "HSE06, DD-r²SCAN, HISS and r²SCAN", "barrier_on_the_curves_eV": {"HSE06": "over 2.5", "DD-r²SCAN": "over 2.5", "HISS": "over 2.5", "r²SCAN": "over 2.5"}, "Marcus's_barrier_eV": {"HSE06": "over 2.5", "DD-r²SCAN": "over 2.5", "HISS": "over 2.5", "r²SCAN": "over 2.5"}, "emitted_light_eV": {"HSE06": 3.82, "DD-r²SCAN": 4.91, "HISS": 4.6, "r²SCAN": 3.57}, "its_width_at_0_K_eV": {"HSE06": 0.65, "DD-r²SCAN": 0.61, "HISS": 0.63, "r²SCAN": 0.65}, "absorbed_light_that_frees_the_carrier_eV": {"HSE06": 6.15, "DD-r²SCAN": 7.5, "HISS": 7.11, "r²SCAN": 5.82}, "doubts_on_the_cross_section": "In HSE06 the capture releases over three times its relaxation energy, where one vibration gives far too little, and other routes usually take over. An attractive centre often captures much faster through its hydrogen-like states.", "direct_multiphonon_cross_section_at_300_K_cm²": {"HSE06": "under 1e-24", "DD-r²SCAN": "under 1e-24", "HISS": "under 1e-24", "r²SCAN": "under 1e-24"}, "in_HSE06": {"coupling_eV_per_u½Å": 0.019, "coupling_taken_at": "W_i(+3)", "Sommerfeld_factor_at_300_K": 40.0}}, "hole_capture": {"reaction": "W_i(+3) + h⁺ → W_i(+4)", "centre": "repulsive", "energy_released_eV": {"HSE06": 3.13, "DD-r²SCAN": 3.98, "HISS": 3.61, "r²SCAN": 2.45}, "Marcus's_barrier_eV": {"HSE06": 0.82, "DD-r²SCAN": 1.4, "HISS": 1.1, "r²SCAN": 0.39}, "emitted_light_eV": {"HSE06": 1.96, "DD-r²SCAN": 2.65, "HISS": 2.33, "r²SCAN": 1.33}, "its_width_at_0_K_eV": {"HSE06": 0.65, "DD-r²SCAN": 0.64, "HISS": 0.64, "r²SCAN": 0.65}, "absorbed_light_that_frees_the_carrier_eV": {"HSE06": 4.3, "DD-r²SCAN": 5.23, "HISS": 4.85, "r²SCAN": 3.58}, "doubts_on_the_cross_section": "A point charge overstates the repulsion of so heavy or weakly screened a carrier.", "direct_multiphonon_cross_section_at_300_K_cm²": {"HSE06": "under 1e-24", "DD-r²SCAN": "under 1e-24", "HISS": "under 1e-24", "r²SCAN": "under 1e-24"}, "in_HSE06": {"coupling_eV_per_u½Å": 0.0043, "coupling_taken_at": "W_i(+3)", "Sommerfeld_factor_at_300_K": 5e-08}}, "agreement_between_methods": {"the_level_lies": {"in the gap's lower half": "HSE06, DD-r²SCAN, HISS and r²SCAN"}, "the_lower_barrier_on_the_curves_is": {"the hole's": "HSE06, DD-r²SCAN, HISS and r²SCAN"}, "the_electron's_capture_is": {"inverted": "HSE06, DD-r²SCAN, HISS and r²SCAN"}, "the_hole's_capture_is": {"inverted": "HSE06, DD-r²SCAN, HISS and r²SCAN"}, "range_of_λ_among_the_hybrids_as_percent_of_its_mean": 10}, "atoms_in_HSE06": {"orbital_that_takes_the_carrier": "By Löwdin's projections at x = 0.5 and one k-point, which can make like atoms differ, it has 74% on W1 (mostly d), 7% on O3 (mostly p) and 6% on O2 (mostly p), and 0% on the half of the atoms that is furthest from the defect.", "bonds_and_near_distances_that_change_most_Å_from_+4_to_+3": ["O2–W1 1.843 → 1.940", "Al4–O4 2.130 → 2.045", "O3–W1 1.843 → 1.927", "O5–Al5 2.130 → 2.052", "O1–W1 1.843 → 1.909", "Al6–O2 1.876 → 1.810"], "columns": "atom | place at x = 0, in Å from the defect's middle | move to x = 1, in Å | moments at x = 0 and 1, in μB | Bader charges likewise", "nearest_atoms": ["W1 | 0.00 0.00 -1.25 | 0.01 0.02 0.09 | 0.00 0.73 | 2.16 1.73", "Al1 | 0.00 0.00 1.25 | -0.01 0.00 0.01 | 0.00 0.01 | 2.57 2.56", "O1 | 0.86 1.52 -1.84 | -0.01 0.05 -0.05 | 0.00 0.02 | -1.40 -1.49", "O2 | 0.89 -1.50 -1.84 | 0.02 -0.04 -0.03 | 0.00 0.08 | -1.40 -1.51", "O3 | -1.75 -0.01 -1.84 | -0.01 -0.01 -0.08 | 0.00 0.05 | -1.40 -1.51", "O4 | -0.76 1.41 0.27 | -0.01 0.05 0.05 | 0.00 0.02 | -1.64 -1.65", "O5 | 1.60 -0.04 0.27 | 0.03 -0.03 0.04 | 0.00 0.01 | -1.64 -1.65", "O6 | -0.84 -1.36 0.27 | -0.01 -0.03 0.04 | 0.00 0.01 | -1.64 -1.66", "O7 | 0.79 1.28 2.37 | 0.01 0.00 0.01 | 0.00 0.00 | -1.73 -1.74", "O8 | 0.72 -1.32 2.37 | 0.00 -0.01 0.01 | 0.00 0.00 | -1.74 -1.74", "O9 | -1.50 0.04 2.37 | 0.00 0.00 0.01 | 0.00 0.00 | -1.74 -1.74", "Al2 | 0.00 0.00 3.60 | 0.00 0.00 0.01 | 0.00 0.00 | 2.58 2.58", "Al3 | 0.00 0.00 -3.76 | -0.01 -0.01 0.15 | 0.00 0.00 | 2.51 2.51", "Al4 | -0.02 2.84 1.65 | -0.01 -0.01 -0.02 | 0.00 0.00 | 2.59 2.59", "Al5 | 2.47 -1.41 1.65 | 0.00 0.01 -0.03 | 0.00 0.00 | 2.59 2.59", "Al6 | -0.01 -2.87 -2.76 | 0.01 0.02 0.02 | 0.00 0.01 | 2.59 2.59"]}, "curves_in_HSE06": {"columns": "x | Q in u½Å | the cell's energy in eV above its own minimum, of W_i(+4) | of W_i(+3). Brackets mark a point that the curve leaves out, as one charge's electrons are changing their state there or before it, and a dash one that wasn't obtained.", "points": ["-1.81 | -3.32 | 2.602 | –", "-1.33 | -2.45 | 1.403 | –", "-0.88 | -1.61 | 0.602 | (2.625)", "-0.43 | -0.78 | 0.141 | 1.561", "0.00 | 0.00 | 0.000 | 0.774", "0.25 | 0.46 | 0.048 | 0.437", "0.50 | 0.92 | 0.193 | 0.195", "0.75 | 1.38 | 0.434 | 0.049", "1.00 | 1.83 | 0.770 | 0.000", "1.42 | 2.61 | 1.557 | 0.142", "1.87 | 3.42 | 2.677 | 0.604", "2.31 | 4.24 | 4.113 | 1.404", "2.78 | 5.10 | 5.932 | 2.604"]}, "host_crystal": {"primitive_cell_Å": ["-4.7596 0.0000 0.0000", "2.3798 -4.1219 0.0000", "-2.3798 1.3740 4.3321"], "supercell_matrix": [[-2, -3, -1], [0, 2, -1], [3, 0, -1]], "nearest_image_Å": 12.7, "means_over_directions_in_r²SCAN": {"optical_permittivity": 3.1, "static_permittivity": 10.1, "mean_longitudinal_optical_phonon_meV": 108}, "masses_of_one_band_and_valley_in_HSE06": {"electron": {"density_of_states": 0.38, "harmonic_mean": 0.38}, "hole": {"density_of_states": 2.1, "harmonic_mean": 0.9}}}, "notes_on_the_results": {"notes_with_values_in_HSE06_unless_they_name_another_method": ["The search for starts, in HSE06 or r²SCAN, met a state a little under its own lowest W_i(+4), at this charge or another, in which the host had rearranged further or another defect had formed. That state wasn't taken as a start.", "At the other charge's structure W_i(+4) has a lower electronic state than the one whose values are given: by 0.17 eV in DD-r²SCAN (net spin 2 μB) and 0.06 eV in HISS (net spin 0 μB).", "The search for starts, in HSE06 or r²SCAN, met a state well under its own lowest W_i(+3), at this charge or another, in which the host had rearranged further or another defect had formed. That state wasn't taken as a start.", "In the search for starts W_i(+3) had another spin within 0.1 eV, so its spin is undecided.", "At its own structure W_i(+3) has a lower electronic state than the one whose values are given: by 0.16 eV in DD-r²SCAN (net spin 3 μB) and 0.03 eV in HISS (net spin 3 μB).", "In W_i(+3) an atom has taken another's site."]}, "run_times": ["HSE06 relaxation and search for lower electronic states in our DFT code, 3 runs (191 atoms): 19 to 68 s each on one H100.", "HSE06 in our DFT code: both charges' relaxations, the points of both curves, and the searches for lower electronic states (191 atoms): 280 s on one H100.", "HSE06 relaxation of the perfect supercell, and band edges in the primitive cell, in our DFT code (190 atoms): 22 s on one H200.", "HSE06 electron–phonon couplings with the band edges in our DFT code (191 atoms): 97 s on one H100.", "DD-r²SCAN in our DFT code: both charges' relaxations, the points of both curves, and the searches for lower electronic states (191 atoms): 398 s on one H100.", "DD-r²SCAN relaxation of the perfect supercell, and band edges in the primitive cell, in our DFT code (190 atoms): 14 s on one H200.", "HISS in our DFT code: both charges' relaxations, the points of both curves, and the searches for lower electronic states (191 atoms): 408 s on one H100.", "HISS relaxation of the perfect supercell, and band edges in the primitive cell, in our DFT code (190 atoms): 28 s on one H200.", "r²SCAN in our DFT code: both charges' relaxations, the points of both curves, and the searches for lower electronic states (191 atoms): 1,085 s on 32 vCPUs (AMD EPYC 9755).", "r²SCAN relaxation of the perfect supercell, and band edges in the primitive cell, in our DFT code (190 atoms): 12 s on 32 vCPUs (AMD EPYC)."]}